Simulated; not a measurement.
{"formula": "CuGaCl4", "space_group": "P-42c", "property": "relaxed structure and formation energy", "method": {"name": "r²SCAN", "program": "dft", "known_error": "On oxides and halides in our tests, it missed measured formation enthalpies by 0.07 eV per atom and volumes by 1% on average. Its competing phases and elements may have used one too. Put on one zero, their energies agreed within 0.13 meV per atom in nine of ten, but about one magnetic run in fifty ended in another state."}, "notes": ["A learned potential took the relaxation's first steps, and DFT finished it. No distortion of lower symmetry was looked for, except any that an order of spins or orbitals brings, so the crystal may be unstable against one.", "The hull is built from a list of measured and predicted phases of these elements, in the same method. Most of those were relaxed by a learned potential and then loosely by DFT, which in a few left the potential's cell as it was.", "In our tests the cohesive energies of 22 transition metals missed by 0.4 eV per atom on average, and a compound carries its elements' errors in proportion.", "The formation energy is relative to fcc Cu, α-Ga and Cl₂ molecules.", "r²SCAN binds monovalent Cu in halides too weakly against divalent Cu and the metal, by 0.3 to 0.5 eV for each Cu atom in our tests against measurement. So it makes the real CuCl, CuBr and CuI unstable, and halides with less Cu too stable.", "r²SCAN puts Cu's and Ag's filled d levels too high, so such a compound's gap is typically 1 to 2 eV too narrow, and can close."], "values": {"formation_energy_eV_per_atom": -1.112, "energy_above_hull_meV_per_atom": 0, "cohesive_energy_eV_per_atom": 3.1, "band_gap_eV": 2.32, "gap_is_direct": false, "least_direct_gap_eV": 2.39, "density_g_per_cm3": 3.05, "volume_Å3_per_atom": 24.92, "magnetic_order": "none", "dimensions_of_bonding": 3, "is_polar": false, "nearest_neighbours_Å": {"Ga–Cl": 2.2, "Cu–Cl": 2.32}, "neighbours": {"Cu": "4 Cl at 2.32 Å [CuCl₄ tetrahedron]", "Ga": "4 Cl at 2.20 Å [GaCl₄ tetrahedron]", "Cl": "1 Ga at 2.20 Å and 1 Cu at 2.32 Å (Ga–Cl–Cu 111°)"}, "shortest_distances_of_other_pairs_Å": {"Cu–Ga": 3.71}, "lowest_mixture_of_other_formulas": [{"formula": "GaCl3", "space_group": "C2/m", "share_of_atoms": 0.667, "formation_energy_eV_per_atom": -1.317, "structure_is_from": "the Materials Project"}, {"formula": "Cu3Cl4", "space_group": "I-42m", "share_of_atoms": 0.292, "formation_energy_eV_per_atom": -0.693, "structure_is_from": "OQMD"}, {"formula": "Cu", "share_of_atoms": 0.042}], "energy_above_that_mixture_meV_per_atom": -32}, "measured": ["Measured at 288 K: a = 5.412 Å and c = 10.201 Å (Capracotta et al., Journal of the American Chemical Society, 2006; COD 4110964). The relaxed volume is 0.1% larger. In the measured cell, the relaxed fractional coordinates put every atom within 0.03 Å of its measured place.", "Measured: volume 24.90 Å³/atom (288 K, diffraction)."], "structure": {"cell": {"a": 5.43, "c": 10.141}, "sites": [["Cu", "2e", 0, 0, 0], ["Ga", "2b", 0.5, 0, 0.25], ["Cl", "8n", 0.2358, 0.2665, 0.6261]], "relaxed_in": "r²SCAN", "before_relaxation": {"source": "a measured one from the Crystallography Open Database", "space_group": "P-42c", "cell": {"a": 5.412, "c": 10.201}, "sites": [["Cu", "2e", 0, 0, 0], ["Ga", "2b", 0.5, 0, 0.25], ["Cl", "8n", 0.2329, 0.2672, 0.624]]}}, "notes_on_the_results": {"notes": ["Through its 4 Cl, Cu shares corners with 4 Ga. Through its 4 Cl, Ga shares corners with 4 Cu.", "Another structure of this formula, one built by analogy with a form of CuGaI₄, in space group I-4, is level with the crystal, and its volume is about 2% larger.", "The relaxed crystal is itself among the listed phases, one from the Materials Project, and the Materials Project or the COD lists a sample in its space group.", "No moments survive from a start with parallel spins.", "The band gap is indirect, from M to Γ. The least direct gap lies at Γ."]}, "run_times": {"relaxation_and_ground_state": ["r²SCAN single point, 2 runs (12 atoms): 19 s (36 k-points, spin-polarised) and 20 s (128 k-points) on 4 vCPUs (AMD EPYC).", "r²SCAN relaxation (12 atoms, 36 k-points, 5 steps): 14 s on 4 vCPUs (AMD EPYC).", "r²SCAN single point with band energies, 2 runs (12 atoms, 36 k-points): 10 s (bands at 6 k-points) and 18 s (bands at 43 k-points) on 4 vCPUs (AMD EPYC).", "Together these used 5.4 vCPU-minutes."]}}